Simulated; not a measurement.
{"formula": "Sr2Pd4Zn3Al", "space_group": "P-4m2", "property": "plasma frequency and Fermi velocity", "method": {"name": "r²SCAN", "program": "The DFT code and BoltzTraP2 26.3.1", "known_error": "In our tests on 28 metals, its plasma frequencies missed the measured ones by 13% in the median and were mostly too high, most of all in the magnets Fe and FeSn, at 1.7 and 2.6 times the measured."}, "notes": ["BoltzTraP2 interpolated the bands from 660 irreducible k-points. The sums over the Fermi surface are at 300 K, without spin–orbit coupling. The plasma frequency is Drude's, unscreened. All electrons are taken to have one mean free path λ, which isn't calculated. Correlations that make electrons heavier are left out."], "structure": {"cell": {"a": 4.324, "c": 10.516}, "sites": [["Sr", "2g", 0, 0.5, 0.2414], ["Pd", "1a", 0, 0, 0], ["Pd", "1b", 0.5, 0.5, 0], ["Pd", "2g", 0, 0.5, 0.627], ["Zn", "1c", 0.5, 0.5, 0.5], ["Zn", "2g", 0, 0.5, 0.8716], ["Al", "1d", 0, 0, 0.5]], "relaxed_in": "r²SCAN", "starting_structure": "a calculated one from the Alexandria database"}, "values": {"plasma_frequency_eV": 4.44, "rms_fermi_velocity_1e5_m_per_s": 5.96, "resistivity_times_mean_free_path_1e-16_ohm_m2": 16.6, "lowest_plasma_frequency_eV": 3.7, "highest_plasma_frequency_eV": 4.77, "resistivity_times_mean_free_path_along_best_axis_1e-16_ohm_m2": 14.5, "resistivity_times_mean_free_path_along_worst_axis_1e-16_ohm_m2": 23.3}, "ground_state": {"method": "r²SCAN", "program": "dft", "energy_above_hull_meV_per_atom": 31, "magnetic_order": "none"}, "notes_on_the_results": {"notes": ["The plasma frequency is 4.77 eV in the ab plane and 3.70 along c, with a root mean square of 4.44. On their own k-mesh, these sums have 0.42 states per eV and atom at the Fermi level.", "The resistivity times λ is 14.5 × 10⁻¹⁶ Ω m² in the ab plane and 23.3 along c, with a harmonic mean of 16.6."]}, "run_times": {"this_property": ["r²SCAN single point with band energies (10 atoms, 256 k-points, bands at 50 k-points): 27 s on 4 vCPUs (AMD EPYC).", "r²SCAN single point with band energies, 6 runs (10 atoms, 256 k-points): from 15 s (bands at 115 k-points) to 38 s (bands at 320 k-points) on 16 vCPUs (AMD EPYC), summing to 2.7 min.", "BoltzTraP2, band interpolation and Boltzmann transport, 4 runs (10 atoms, 8 bands): from 10 s (252 irreducible k-points) to 15 s (660 irreducible k-points) on 4 vCPUs (AMD EPYC), summing to 48 s.", "Together these used 48 vCPU-minutes."]}}